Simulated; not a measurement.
{"title": "H₂O breaking the last Ge–Si back bond of (*Si)GeHCl₂, on Si(111), with one H on each top Si atom", "sort": "cleavage of the last back bond", "process": "chemical etching, by neutral molecules or atoms in a vacuum, with no ions, light or solvent", "equation": "(*Si)GeHCl₂ + H₂O(g) → *SiH + GeHCl₂(OH)(g)", "notation": "A star marks an atom that is bound to the rest of the solid, a dot a dangling bond, and (g) one molecule or atom in the gas.", "surface": "Si(111), with one H on each top Si atom. In place of one H, a further Ge atom with H, Cl and Cl was bound to the surface.", "molecules": ["H₂O, water"], "series": [{"series": "A molecule breaks one of a surface atom's bonds (the proton's relay: none; the surface: Si(111), with one H on each top Si atom; the site: 1; the bond: to *Si (a back bond); the atom's end groups: HCl₂; the atom's bonds to the solid: 1; the added atom: Ge)", "what_changes": "the etchant", "here": "H₂O"}, {"series": "A molecule breaks one of a surface atom's bonds (the etchant: H₂O; the proton's relay: none; the surface: Si(111), with one H on each top Si atom; the site: 1; the bond: to *Si (a back bond); the atom's bonds to the solid: 1; the added atom: Ge)", "what_changes": "the atom's end groups", "here": "HCl₂"}], "method": {"slab": "The slab was cut from the bulk crystal, with 3 bilayers and an H-capped back. The lowest bilayer and its H are held. For this record DFT relaxed all but the 27 held atoms of the slab's 75 (GeSi₅₄H₁₈Cl₂), in a periodic cell of 11.53 by 11.53 Å at 120° (1.15 nm²) that is 27.5 Å high. The cell's sides and the held atoms' places were set beforehand, with our DFT code, another plane-wave PAW code.", "dft": "Plane-wave PAW DFT in VASP 6.6.1, with a cutoff of 500 eV, a 2×2 mesh of k-points shifted from Γ by 0.5 and 0.5 of a step, Gaussian smearing of 0.01 eV and a dipole correction. Each gas is one molecule in a box, at the same cutoff. The PAW datasets are VASP's Cl_h, Ge_d, H_GW, O_GW_new and Si, whose projectors are applied in real space on slabs. Structures were converged on r²SCAN+rVV10's own forces, to 0.03 eV/Å unless a doubt says otherwise, by our optimiser, in which a learned potential only chooses the next point. Each energy is then a single point from a fresh start, with its total moment held at a whole number. Where a closed shell on a slab had orbitals that polarise easily, or a narrow gap, a start with opposed moments was tried too, and a triplet if that won, if the gap was narrow or, in r²SCAN+rVV10, if one atom had filled and empty levels close together. A molecule with a small gap was tried at other total moments. Other methods began from r²SCAN+rVV10's moments, and on a slab kept an open shell's total. The lowest state is given, and that search can miss a lower one. The values in HSE06-D3(BJ), rev-vdW-DF2 and RPBE are such single points on r²SCAN+rVV10's structures, and not those methods' own minima or saddles. RPBE has no dispersion term, so can put a state that dispersion binds, as it does a large adsorbed molecule, far too high. Short launches in RPBE start each run, seed its spins, and print the charges of r²SCAN+rVV10's orbitals, which they then hold still. Their energies and forces, of which VASP can warn, aren't used. HSE06's exact exchange is on VASP's coarser grid (PRECFOCK = Fast), which by an estimate puts about 1% of such cases off by 0.02 to 0.05 eV, or over 10% of a small value.", "search": "Paths were searched with the potential PET-MAD (PET-MAD-S 1.6, learned from r²SCAN without spin), with D3(BJ) added. From 1 choice of reacting atoms it relaxed 110 poses with the bonds half made, tried to climb from 16 of them to saddles, and drove the bonds from 10 other starts, and found 19 paths, repeats included. 5 of the lowest paths were then tried in DFT. The record gives one that runs downhill from the gas if there is one, and otherwise the lowest, preferring those without side reactions. Each saddle has a negative curvature in DFT, and was followed down on both sides. A lower path, or another reaction altogether, may exist. Any barrier between the gas and the path's start wasn't searched for in DFT. Beside those counts, a second search from 35 new starts, with another learned potential, offered DFT two further paths. The lowest product was also sought by a second search, from new starts.", "clusters": "A value “on a cluster” is the slab's in HSE06-D3(BJ), plus the named method's less HSE06-D3(BJ)'s on H12Cl2GeOSi4, which is cut from each structure around the reacting atoms, with H on its 9 cut bonds. A gas is its own cluster. Those runs are PySCF's, all-electron and scalar-relativistic (X2C), with density fitting and no counterpoise correction. The functionals are in x2c-TZVPPall with added diffuse functions, and the VV10 and rVV10 terms are evaluated on densities that were converged without them. CCSD(T) is on restricted Hartree–Fock orbitals in x2c-TZVPPall, with a frozen core, and without the empty natural orbitals that MP2 and HSE06 hardly fill. MP2 adds those orbitals and the step to x2c-QZVPPall with diffuse functions, without extrapolating. Whatever the cluster leaves out, such as most of a molecule's binding by dispersion, stays the hybrid's. As a test of the cut, the change from r²SCAN+rVV10 to HSE06-D3(BJ) in the barrier differs by 0.00 eV between cluster and slab, or 0% of that value. In six steps of deposition, ωB97M-V's values on a cluster lay a mean 0.07 eV (6%) from its values on the whole slab in our DFT code, mostly binding more, and 0.19 eV (25%) for one adsorption.", "zero_point_terms": "They are harmonic, from the vibrations of 11 atoms at and around the reacting bonds, with all the others held. DFT's are from central differences of 0.03 Å, which soften the turning of an X–H, so that a free H₂'s or HF's reads up to about 200i cm⁻¹. "}, "known_errors": ["Where 17 saddles from the same search were set against experiments, mostly for small molecules on silicon and metals, r²SCAN+rVV10's energy from the gas was off by 0.38 eV on average (70% of their mean size), and too low in 16. Against seven measured activation energies of eliminations from silanes, halodisilanes and germanes in the gas, r²SCAN+rVV10 with zero-point terms was off by 0.18 eV on average (8%), and missed our mark on the changes between like reactions (0.28 eV off, or about 100% of their mean size). On those molecules ωB97M-V (7%) and CCSD(T) (5%) met our marks. The highest step of one atom's removal didn't predict the measured activation energies of eight whole etches of Si and SiO₂, and missed our mark. Three of those, all by halogens or their atoms, had a stage for which no path to a stable product was found, and the other five were off by 0.8 eV on average (about 80%). These checks, and any counts of repeated searches, are from calculations in our DFT code, another code. The quickest 26 of 28 steps that were searched afresh in both codes had the same sort of outcome, though in one a search found only a part of the path. Their r²SCAN+rVV10 barriers and other energies differed by a mean 0.018 eV (under 2%), and by at most 0.05 eV but for two reaction energies (0.13 and 0.28 eV), whose searches probably found different products. The other 2 weren't compared.", "In a random 44 steps with a whole barrier, a harder search from another seed moved that by a mean 0.04 eV (3%), and lowered no highest saddle by over 0.05 eV, but in two it found only a barrier 0.3 or 0.5 eV (5 or 48%) higher. Of eight with a partial or stray path, it lowered one by 1.05 eV (75% of those barriers' mean). Of 11 with no barrier, it gave a saddle in one. ", "Energies are electronic ones, extrapolated to no smearing, with no zero-point, thermal or entropy terms and no spin–orbit coupling. They hold for this slab and coverage, and the slab's size wasn't varied for this case."], "reacting_bonds": {"mechanism_searched": "The reacting Ge atom gains OH, and the Si atom from which it parts gains H.", "site_and_mechanism": "directly", "bonds_to_form": ["Ge72–O76", "Si46–H77"], "bonds_to_break": ["O76–H77", "Ge72–Si46"]}, "outcome": "One saddle was found on the path.", "values": [{"quantity": "barrier", "definition": "The energy of the saddle less that of the path's start.", "eV": {"r²SCAN+rVV10": 2.02, "CCSD(T) on a cluster": 2.3, "HSE06-D3(BJ)": 2.11, "rev-vdW-DF2": 1.97, "RPBE": 1.91, "ωB97M-V on a cluster": 2.21}, "agreement": "The slab's 3 methods with dispersion span 0.14 eV, or 7% of r²SCAN+rVV10's value.", "zero_point_term_to_add_eV": {"r²SCAN+rVV10": -0.06}}, {"quantity": "saddle's energy from the gas", "definition": "The energy of the saddle less that of the reactants apart. It's negative where the saddle lies below the gas's level.", "eV": {"r²SCAN+rVV10": 1.75, "CCSD(T) on a cluster": 2.09, "HSE06-D3(BJ)": 1.87, "rev-vdW-DF2": 1.73, "RPBE": 1.92, "ωB97M-V on a cluster": 1.98}, "agreement": "The slab's 3 methods with dispersion agree on the sign, and span 0.14 eV, or 8% of r²SCAN+rVV10's value. RPBE, without dispersion, has the same sign as r²SCAN+rVV10.", "zero_point_term_to_add_eV": {"r²SCAN+rVV10": -0.02}}, {"quantity": "reverse barrier", "definition": "The energy of the saddle less that of the path's end.", "eV": {"r²SCAN+rVV10": 1.71, "CCSD(T) on a cluster": 1.99, "HSE06-D3(BJ)": 1.64, "rev-vdW-DF2": 1.6, "RPBE": 1.86, "ωB97M-V on a cluster": 1.91}, "agreement": "The slab's 3 methods with dispersion span 0.11 eV, or 6% of r²SCAN+rVV10's value.", "zero_point_term_to_add_eV": {"r²SCAN+rVV10": -0.01}}, {"quantity": "adsorption energy", "definition": "The energy of the path's start less that of the reactants apart. It's negative where the gas binds, before it reacts. Only places near the reacting sites were searched.", "eV": {"r²SCAN+rVV10": -0.27, "CCSD(T) on a cluster": -0.21, "HSE06-D3(BJ)": -0.24, "rev-vdW-DF2": -0.25, "RPBE": 0.01, "ωB97M-V on a cluster": -0.23}, "agreement": "The slab's 3 methods with dispersion agree on the sign, and span 0.03 eV, or 11% of r²SCAN+rVV10's value.", "zero_point_term_to_add_eV": {"r²SCAN+rVV10": 0.04}}, {"quantity": "reaction energy", "definition": "The energy of the products apart less that of the reactants apart. It's negative where the step releases energy. The surface after was relaxed from this path's end, and may not be in its lowest form.", "eV": {"r²SCAN+rVV10": 0.27, "CCSD(T) on a cluster": 0.4, "HSE06-D3(BJ)": 0.57, "rev-vdW-DF2": 0.37, "RPBE": -0.11, "ωB97M-V on a cluster": 0.39}, "agreement": "The slab's 3 methods with dispersion agree on the sign, and span 0.30 eV, or 111% of r²SCAN+rVV10's value. RPBE, without dispersion, has the opposite sign to r²SCAN+rVV10.", "zero_point_term_to_add_eV": {"r²SCAN+rVV10": -0.01}}, {"quantity": "reaction energy before anything leaves", "definition": "The energy of the path's end less that of the reactants apart.", "eV": {"r²SCAN+rVV10": 0.03, "CCSD(T) on a cluster": 0.09, "HSE06-D3(BJ)": 0.23, "rev-vdW-DF2": 0.13, "RPBE": 0.05, "ωB97M-V on a cluster": 0.08}, "agreement": "The slab's 3 methods with dispersion agree on the sign, and span 0.20 eV.", "zero_point_term_to_add_eV": {"r²SCAN+rVV10": -0.01}}, {"quantity": "desorption energy of what leaves", "definition": "The energy of the products apart less that of the path's end. It includes the surface's relaxation afterwards, and no barrier to it was searched for.", "eV": {"r²SCAN+rVV10": 0.24, "CCSD(T) on a cluster": 0.31, "HSE06-D3(BJ)": 0.34, "rev-vdW-DF2": 0.24, "RPBE": -0.17, "ωB97M-V on a cluster": 0.31}, "agreement": "The slab's 3 methods with dispersion agree on the sign, and span 0.10 eV, or 42% of r²SCAN+rVV10's value. RPBE, without dispersion, has the opposite sign to r²SCAN+rVV10.", "zero_point_term_to_add_eV": {"r²SCAN+rVV10": 0.0}}], "rate_constants": {"about": "log₁₀ of rates in s⁻¹ over one saddle at one site, by harmonic transition-state theory. Each takes its method's energies, and r²SCAN+rVV10's quantum vibrations of the atoms that the zero-point terms cover, with those under 50 cm⁻¹ raised to that. The spread is that of the methods with dispersion. It isn't the whole error, since tunnelling, other paths, anharmonic motion and the other atoms' entropy are left out. None is given where a barrier is too low for the theory, or from a molecule that the method binds by under 3kT. They haven't been checked against measurements, and aren't rates of growth or etching.", "tables": [{"of": "From the gas over the saddle. It's for a free site and an ideal gas at 1 Torr, and holds while adsorbed molecules mostly desorb again. None is given where they would mostly fill the site.", "rates": [{"celsius": 25, "log10_per_second": {"r²SCAN+rVV10": -26.7, "CCSD(T) on a cluster": -32.5, "HSE06-D3(BJ)": -28.8, "rev-vdW-DF2": -26.4, "RPBE": -29.7, "ωB97M-V on a cluster": -30.7}, "spread_in_decades": 6.1}, {"celsius": 250, "log10_per_second": {"r²SCAN+rVV10": -14.3, "CCSD(T) on a cluster": -17.6, "HSE06-D3(BJ)": -15.5, "rev-vdW-DF2": -14.1, "RPBE": -16.0, "ωB97M-V on a cluster": -16.6}, "spread_in_decades": 3.5}, {"celsius": 600, "log10_per_second": {"r²SCAN+rVV10": -7.6, "CCSD(T) on a cluster": -9.6, "HSE06-D3(BJ)": -8.3, "rev-vdW-DF2": -7.5, "RPBE": -8.6, "ωB97M-V on a cluster": -9.0}, "spread_in_decades": 2.1}]}, {"of": "From the path's start over the saddle. The molecule can desorb instead, so this doesn't rank gases by how readily they react.", "rates": [{"celsius": 25, "log10_per_second": {"r²SCAN+rVV10": -21.8, "CCSD(T) on a cluster": -26.6, "HSE06-D3(BJ)": -23.3, "rev-vdW-DF2": -21.0, "RPBE": null, "ωB97M-V on a cluster": -25.1}, "spread_in_decades": 5.6}, {"celsius": 250, "log10_per_second": {"r²SCAN+rVV10": -7.9, "CCSD(T) on a cluster": -10.6, "HSE06-D3(BJ)": -8.8, "rev-vdW-DF2": -7.5, "RPBE": null, "ωB97M-V on a cluster": -9.8}, "spread_in_decades": 3.1}, {"celsius": 600, "log10_per_second": {"r²SCAN+rVV10": -0.6, "CCSD(T) on a cluster": null, "HSE06-D3(BJ)": null, "rev-vdW-DF2": null, "RPBE": null, "ωB97M-V on a cluster": null}}]}, {"of": "Backwards from the path's end over the saddle. The molecule can desorb instead, so this doesn't rank gases by how readily they react.", "rates": [{"celsius": 25, "log10_per_second": {"r²SCAN+rVV10": -16.8, "CCSD(T) on a cluster": -21.6, "HSE06-D3(BJ)": -15.6, "rev-vdW-DF2": -14.9, "RPBE": null, "ωB97M-V on a cluster": -20.1}, "spread_in_decades": 6.7}, {"celsius": 250, "log10_per_second": {"r²SCAN+rVV10": -4.5, "CCSD(T) on a cluster": -7.2, "HSE06-D3(BJ)": -3.8, "rev-vdW-DF2": -3.4, "RPBE": null, "ωB97M-V on a cluster": -6.4}, "spread_in_decades": 3.8}, {"celsius": 600, "log10_per_second": {"r²SCAN+rVV10": 2.0, "CCSD(T) on a cluster": 0.4, "HSE06-D3(BJ)": 2.4, "rev-vdW-DF2": 2.7, "RPBE": null, "ωB97M-V on a cluster": 0.9}, "spread_in_decades": 2.3}]}]}, "notes": ["A separate search over sites and conformers found no product of this equation alone that lies more than 0.05 eV below this path's."], "states": {"about": "All of these are r²SCAN+rVV10's, unless a key names another method. An atom's number is its place in the cell, and a bonded neighbour is any atom within about 1.3 times the sum of the covalent radii, which at a saddle can be a mere contact. Energies count from the surface before the step, with any arriving gas far away. An imaginary wavenumber is from DFT's curvature along a direction that the optimiser's model gave, so its size is roughly a lower limit. Stiff vibrations are the harmonic ones above 1300 cm⁻¹, of the atoms around the reacting bonds alone. A slab's gap and edges are those of the whole thin slab at its k-points, surface states and underside included, so they aren't the material's own. Those points omit Γ, so they can overstate even the slab's gap, and serve only to compare states. Where a molecule has no bound empty level, its LUMO is a state of its box. The dipole is the whole cell's, and is positive where its positive end is on top. Bader's charges are left out where their basins were doubtful, and on a slab with covalent bonds between like atoms, where their signs can mislead. Hirshfeld's are on another scale, and are usually several times smaller. ", "in_order": [{"state": "the surface before the step", "is": "a minimum", "lengths_Å": {"Ge72–Si46": 2.39}, "stiff_vibrations_per_cm": [2112], "bonded_neighbours_Å": {"Si46": "Si37 2.35, Si45 2.35, Si43 2.35, Ge72 2.39", "Ge72": "H73 1.53, Cl75 2.16, Cl74 2.16, Si46 2.39"}, "hirshfeld_charges_e": {"Si46": 0.01, "Ge72": 0.28}, "gap_eV": {"r²SCAN+rVV10": 1.43, "HSE06-D3(BJ)": 1.85}, "band_edges_from_the_vacuum_eV": {"r²SCAN+rVV10": {"highest_filled": -5.54, "lowest_empty": -4.11}, "HSE06-D3(BJ)": {"highest_filled": -5.78, "lowest_empty": -3.93}}, "dipole_e_Å": -0.31}, {"state": "the arriving gas", "is": "a molecule of H₂O", "lengths_Å": {"O76–H77": 0.96}, "stiff_vibrations_per_cm": [1629, 3778, 3882], "bonded_neighbours_Å": {"O76": "H77 0.96, H78 0.96", "H77": "O76 0.96"}, "hirshfeld_charges_e": {"O76": -0.31, "H77": 0.15}, "homo_lumo_gap_eV": {"r²SCAN+rVV10": 7.19, "HSE06-D3(BJ)": 7.95}}, {"state": "the path's start", "is": "a minimum", "energy_eV": -0.27, "lengths_Å": {"Ge72–O76": 4.25, "Si46–H77": 5.34, "O76–H77": 0.96, "Ge72–Si46": 2.39}, "stiff_vibrations_per_cm": [1631, 2110, 3716, 3828], "bonded_neighbours_Å": {"Si46": "Si37 2.35, Si45 2.35, Si43 2.35, Ge72 2.39", "Ge72": "H73 1.53, Cl75 2.17, Cl74 2.18, Si46 2.39", "O76": "H77 0.96, H78 0.97", "H77": "O76 0.96"}, "hirshfeld_charges_e": {"Si46": 0.01, "Ge72": 0.28, "O76": -0.29, "H77": 0.14}, "gap_eV": {"r²SCAN+rVV10": 1.43, "HSE06-D3(BJ)": 1.85}, "dipole_e_Å": -0.21}, {"state": "the saddle", "is": "a saddle", "energy_eV": 1.75, "lengths_Å": {"Ge72–O76": 1.93, "Si46–H77": 2.02, "O76–H77": 1.08, "Ge72–Si46": 3.2}, "angles_deg": {"H77–O76–Ge72": 91, "Si46–Ge72–O76": 68, "O76–H77–Si46": 156, "Ge72–Si46–H77": 44}, "imaginary_wavenumber_per_cm": 355, "stiff_vibrations_per_cm": [1325, 1860, 2135, 3558], "bonded_neighbours_Å": {"Si46": "Si43 2.35, Si45 2.35, Si37 2.36", "Ge72": "H73 1.52, O76 1.93, Cl75 2.11, Cl74 2.15", "O76": "H78 0.98, H77 1.08, Ge72 1.93", "H77": "O76 1.08"}, "hirshfeld_charges_e": {"Si46": -0.08, "Ge72": 0.42, "O76": -0.16, "H77": 0.07}, "gap_eV": {"r²SCAN+rVV10": 1.43, "HSE06-D3(BJ)": 1.85}, "dipole_e_Å": 0.08}, {"state": "the path's end", "is": "a minimum", "energy_eV": 0.03, "lengths_Å": {"Ge72–O76": 1.76, "Si46–H77": 1.49, "O76–H77": 2.86, "Ge72–Si46": 4.24}, "stiff_vibrations_per_cm": [2161, 2217, 3784], "bonded_neighbours_Å": {"Si46": "H77 1.49, Si43 2.34, Si37 2.35, Si45 2.35", "Ge72": "H73 1.51, O76 1.76, Cl74 2.14, Cl75 2.14", "O76": "H78 0.96, Ge72 1.76", "H77": "Si46 1.49"}, "hirshfeld_charges_e": {"Si46": 0.06, "Ge72": 0.44, "O76": -0.29, "H77": -0.07}, "gap_eV": {"r²SCAN+rVV10": 1.43, "HSE06-D3(BJ)": 1.85}, "dipole_e_Å": -0.11}, {"state": "the surface after the step", "is": "a minimum", "lengths_Å": {"Si46–H77": 1.5}, "stiff_vibrations_per_cm": [2146], "bonded_neighbours_Å": {"Si46": "H77 1.50, Si43 2.34, Si45 2.35, Si37 2.35", "H77": "Si46 1.50"}, "hirshfeld_charges_e": {"Si46": 0.06, "H77": -0.07}, "gap_eV": {"r²SCAN+rVV10": 1.43, "HSE06-D3(BJ)": 1.85}, "band_edges_from_the_vacuum_eV": {"r²SCAN+rVV10": {"highest_filled": -5.05, "lowest_empty": -3.62}, "HSE06-D3(BJ)": {"highest_filled": -5.31, "lowest_empty": -3.46}}, "dipole_e_Å": 0.0}, {"state": "the leaving gas", "is": "a molecule of GeH₂OCl₂", "lengths_Å": {"Ge72–O76": 1.75}, "stiff_vibrations_per_cm": [2218, 3794], "bonded_neighbours_Å": {"Ge72": "H73 1.51, O76 1.75, Cl74 2.14, Cl75 2.14", "O76": "H78 0.96, Ge72 1.75"}, "hirshfeld_charges_e": {"Ge72": 0.46, "O76": -0.31}, "homo_lumo_gap_eV": {"r²SCAN+rVV10": 6.28, "HSE06-D3(BJ)": 7.32}}]}, "structures": {"about": "Positions in Å of the reacting groups and the atoms that hold them, with the vacuum along +z. The minima and saddles are r²SCAN+rVV10's. The slab is periodic in its plane, so two bonded atoms may be printed a cell apart.", "the path's start": "Si37 5.80 5.56 13.82; Si43 1.91 5.56 13.77; Si45 3.85 2.20 13.77; Si46 3.85 4.44 14.49; Ge72 3.70 4.35 16.87; H73 2.53 3.61 17.52; Cl74 5.48 3.44 17.74; Cl75 3.67 6.34 17.75; O76 7.37 6.36 17.62; H77 6.85 7.02 18.07; H78 6.88 5.54 17.76", "the saddle": "Si37 5.71 5.53 13.74; Si43 1.95 5.54 13.80; Si45 3.84 2.26 13.78; Si46 3.83 4.44 14.66; Ge72 3.91 3.31 17.65; H73 3.80 2.07 16.77; Cl74 4.89 2.61 19.44; Cl75 2.13 4.26 18.26; O76 5.18 4.74 17.38; H77 4.82 4.89 16.37; H78 6.12 4.46 17.36", "the path's end": "Si37 5.77 5.54 13.77; Si43 1.92 5.55 13.75; Si45 3.84 2.22 13.78; Si46 3.84 4.44 14.52; Ge72 4.31 2.66 18.34; H73 3.60 1.91 17.23; Cl74 4.75 1.36 19.98; Cl75 3.09 4.24 19.11; O76 5.80 3.32 17.70; H77 3.81 4.48 16.02; H78 6.30 3.82 18.36"}, "run_times": ["relaxations with the learned potential PET-MAD and D3(BJ) (75 atoms): 39 s on 8 vCPUs (AMD EPYC).", "search for the step's paths with the learned potential PET-MAD and D3(BJ) (78 atoms): 1,825 s on 16 vCPUs (AMD EPYC).", "starts for a second search with the learned potential PET-MAD and D3(BJ) (78 atoms): 180 s on 8 vCPUs (AMD EPYC).", "searches for saddles and their ends with a learned potential, and not DFT (78 atoms): 87 s on one shared H100.", "single points on a second search's paths with the learned potential PET-MAD and D3(BJ) (78 atoms): 78 s on 4 vCPUs (AMD EPYC).", "search for the lowest product with the learned potential PET-MAD and D3(BJ) (78 atoms): 94 s on 16 vCPUs (AMD EPYC).", "first guesses at the step's saddles with the learned potential PET-MAD and D3(BJ) (78 atoms): 175 s on 16 vCPUs (AMD EPYC).", "relaxations with a learned potential, and not DFT (72 atoms): 13 s on one shared H100.", "checks of the proposed structures with the learned potential PET-MAD and D3(BJ) (78 atoms): 55 s on 8 vCPUs (AMD EPYC).", "single points of a molecule or a capped cluster in HSE06-D3(BJ), ωB97M-V, r²SCAN+rVV10, in a triple-zeta basis, in PySCF, 7 runs (3 to 20 atoms): 12 to 213 s each on 8 vCPUs (AMD EPYC, Intel Xeon).", "CCSD(T) of a molecule or a capped cluster in a triple-zeta basis, with MP2 in a quadruple-zeta one, in PySCF, 4 runs (17 to 20 atoms): 475 to 1,370 s each on 16 vCPUs (AMD EPYC).", "CCSD(T) of a molecule or a capped cluster in a triple-zeta basis, with MP2 in a quadruple-zeta one, in PySCF, 3 runs (3 to 14 atoms): 6 to 60 s each on 8 vCPUs (AMD EPYC, Intel Xeon)."]}